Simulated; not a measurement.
{"formula": "Ru2HfGa", "space_group": "P4/mmm", "property": "optical response and colour of a metal", "method": {"name": "r²SCAN", "program": "dft", "known_error": "In our tests on 21 metals, its reflectance near 633 nm missed the measured one by 4 percentage points in the median, but by 19 to 28 in copper, TiN and AuAl₂, and in an earlier test by 38 in VN."}, "notes": ["The spectrum is that of independent particles, without local fields or spin–orbit coupling. The free electrons' damping isn't calculated, but taken as 0.1 eV. The transitions between bands are smeared by 0.1 eV, and their lifetimes, which would smooth peaks and dips, are left out.", "A reflectance is a flat surface's at normal incidence, and the colour is that of its mirror reflection in daylight. They and ε are means over polarisations. The film is free-standing and has that mean ε, and the sunlight is AM1.5G. The sphere is far smaller than the wavelength, and a value for a range is a mean over photon energy. The dip is the lowest clear local minimum from 390 to 750 nm, and its place is only rough.", "The lowest plasmon is taken as the first energy at which ε₁ rises through zero with an ε₂ under 2, or under 5 if that zero is sharp. The strongest peak of energy loss can lie far higher. Over 8 eV ε₁ often grazes zero, so the plasmon can be many eV wide, and another zero could have counted. Its energy hasn't been tested against measurement."], "values": {"unscreened_plasma_energy_of_free_electrons_eV": 5.09, "least_unscreened_plasma_energy_over_polarisations_eV": 4.57, "polarisation_of_plasmon_and_onset": "along c", "lowest_plasmon_eV": 16.77, "interband_onset_eV": null, "reflectance_percent": {"450 nm": 44, "550 nm": 43, "633 nm": 39, "650 nm": 38}, "permittivity_at_633_nm": {"ε1": 12, "ε2": 12}, "dip_in_reflectance": {"wavelength_nm": 690, "reflectance_percent": 37}, "interband_ε2": {"0.5 eV": 35, "0.75 eV": 18, "1 eV": 7.0, "1.25 eV": 7.9, "1.5 eV": 12, "2 eV": 12, "3 eV": 15, "5 eV": 16}, "colour_CIELAB": {"L*": 71, "a*": -2, "b*": -2, "C*": 3}, "sunlight_absorbed_by_an_opaque_piece_percent": 50, "daylight_through_a_10_nm_film_percent": 28, "width_of_hyperbolic_range_eV": 0.0, "absorption_of_a_small_sphere_in_water_um2_per_um3": {"400 to 700 nm": 9.0, "700 to 1350 nm": 8.8}, "mean_interband_ε2_from_800_to_2500_nm": 14}, "structure": {"cell": {"a": 4.341, "c": 3.203}, "sites": [["Ru", "2e", 0, 0.5, 0.5], ["Hf", "1a", 0, 0, 0], ["Ga", "1c", 0.5, 0.5, 0]], "relaxed_in": "r²SCAN", "starting_structure": "a calculated one from the Open Quantum Materials Database"}, "ground_state": {"method": "r²SCAN", "program": "dft", "energy_above_hull_meV_per_atom": 9, "magnetic_order": "none"}, "notes_on_the_results": {"notes": ["The free electrons' plasma energy is 5.09 eV (4.6 across c and 6.0 along c). The plasmon is given for light polarised along c, where the crystal conducts best. That polarisation's ε₁ first rises through zero at 1.64 eV, but with an ε₂ of 8.9 that is too damped to count as a plasmon. The lowest zero that is sharp, or has little loss, is the plasmon at 16.77 eV.", "Up to 8 eV, the mean ε₂ of the transitions between bands has a local peak of 25 at 3.8 eV. For light polarised along c, the ε₂ of the transitions between bands is already over 1 at 0.3 eV, the lowest energy that is looked at, so no onset is given. A clear window, in which it stays under 1 just above the plasmon, is looked for only where the plasmon lies under 5 eV.", "At 633 nm, by axis, ε is 14 + 14i across c and 7.2 + 6.8i along c. Depending on the polarisation, it reflects 43% across c and 30% along c, a contrast of 13 points.", "Between 0.5 and 5 eV, a small sphere of it in water absorbs with its most prominent peak at 1.11 eV, where its cross-section for each volume is 11 μm² per μm³ and ε is −2.0 + 8.4i for the polarisation that absorbs most. By 5 eV that cross-section has risen further, to 34. The sphere's plasmon needs ε₁ near −3.5 and a small ε₂.", "From 3.89 eV to 4.44 eV, ε₁ is negative for one polarisation and positive for another, and that is the widest of several such stretches. But to count as hyperbolic it has to be larger in size than ε₂ in both, and no such range is 0.05 eV wide. Within that stretch it comes nearest at 4.12 eV, where ε is 3.1 + 18i across c and −5.0 + 20i along c."]}, "run_times": {"this_property": ["r²SCAN single point with independent-particle optics (4 atoms, 900 k-points, 225-point k-mesh for the optics, 71 bands, k·p interpolation between the k-points): 29 s on 4 vCPUs (AMD EPYC)."]}}